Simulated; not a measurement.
{"formula": "Bi2InSe4Cl", "space_group": "C2/m", "property": "spin–orbit splittings at the band edges", "method": {"name": "r²SCAN with spin–orbit coupling", "program": "dft", "known_error": "In our tests on 11 semiconductors with no atom heavier than tellurium, r²SCAN's split-off energies were typically 5% under the measured ones (in Carrier and Wei, arXiv:cond-mat/0403409), while its gaps are usually too narrow, and its spin splittings have had only one test against measurement (Sakano et al., arXiv:1205.3005)."}, "notes": ["The bands, and so the gap, were made self-consistent with spin–orbit coupling, with no atom moved.", "The crystal has an inversion, which with time reversal keeps every level twofold, so no band's spins are split.", "Coordinates of k are in the reciprocal axes of the conventional cell.", "The remaining notes are on the crystal's structure and ground state.", "Without spin–orbit coupling, the gap in r²SCAN+rVV10 of a compound of Pb, Bi or Po can be far wider than the real one, as it is in PbTe and Bi₂Te₃.", "With spin–orbit coupling a gap in r²SCAN+rVV10 is usually too narrow, so it needn't be nearer the real one than the gap without."], "structure": {"cell": {"a": 12.872, "b": 4.047, "c": 8.981, "beta": 116.57}, "sites": [["Bi", "4i", 0.201, 0, 0.728], ["In", "2a", 0, 0, 0], ["Se", "4i", 0.1649, 0, 0.3182], ["Se", "4i", 0.3758, 0, 0.0598], ["Cl", "2d", 0, 0.5, 0.5]], "relaxed_in": "r²SCAN+rVV10", "starting_structure": "a calculated one, made by putting other elements into a structure from the Materials Project or the Crystallography Open Database and relaxing it with the learned potential PET-OMat"}, "values": {"r²SCAN_gap_without_the_coupling_eV": 1.4, "r²SCAN_gap_with_the_coupling_eV": 1.19, "valence_top_at": "near k = (0, 0.25, 0.5)", "conduction_bottom_at": "near k = (0.42, 0, −0.42)", "valence_spin_splitting_meV": 0, "valence_spin_splitting_coefficient_α_eV_Å": 0, "conduction_spin_splitting_meV": 0, "conduction_spin_splitting_coefficient_α_eV_Å": 0}, "ground_state": {"method": "r²SCAN+rVV10", "program": "dft", "energy_above_hull_meV_per_atom": 3, "magnetic_order": "none"}, "notes_on_the_results": {"notes": ["Without the coupling, neither edge is a threefold level that lies clear of the other bands, so no split-off energy is given."]}, "run_times": {"this_property": ["r²SCAN single point, 2 runs (8 atoms): 13 s (48 k-points) and 22 s (200 k-points) on 4 vCPUs (Intel Xeon).", "r²SCAN single point with band energies, 3 runs (8 atoms, 48 k-points): from 19 s (bands at 26 k-points) to 30 s (bands at 69 k-points) on 4 vCPUs (Intel Xeon), summing to 69 s.", "r²SCAN+SOC single point with band energies (8 atoms, 48 k-points, with a search for the band edges over many further k-points): 8 s on 16 vCPUs (AMD EPYC).", "Together these used 9.1 vCPU-minutes."]}}